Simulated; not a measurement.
{"material": "amorphous SiO₂/largely crystalline HfO₂ with an oxide layer of 75% Rb and 25% Ga", "family": "dipole layers between amorphous silica and largely crystalline hafnia", "design": {"dopant": "Ga", "codopant": "Rb", "share": 75}, "added_cations_1e14_per_cm2": {"Ga": 1.81, "Rb": 5.44}, "method": "Learned potentials made this structure. NEP89 quenched the two films, and PET-MAD relaxed them, and then, with every mass set to 25 u, melted the middle of the stack at 5000 K, held it at 3200 K for 4.5 ps, cooled it to 1400 K in 9 ps and then to 100 K, and relaxed it. r²SCAN at 500 eV (PAW, Γ point, dipole correction) then relaxed it for up to 12 steps, towards 0.12 eV/Å. Atoms tagged 0 stayed where the potentials put them, and those tagged 2 moved as one body. The undoped stacks' and crystalline oxides' values were calculated beforehand in the DFT code, with the same PAW files. A threshold shift is the vacuum step of a blank, which is the same stack with a layer of HfO₂, less this stack's.", "check_against_measurements": "This method missed its check: for six elements, differences between mean shifts were 0.32 V off, where 0.25 was allowed and predicting no change gives 0.44. That supports a large change's direction, and not its size. The other quantities are unchecked. No measured shift was compared for Ga. No measured shift was compared for Rb.", "limits": "There is no silicon channel, gate metal or fixed charge, and the layer was put at the interface by hand. The potentials have no explicit long-range electrostatics. PET-MAD's energies favour large dipoles more than r²SCAN's do, so it probably exaggerates differences between layers. The slab's free faces can set its gap. The melt's height is fixed by an assumed volume for each oxide, which the added thickness mostly repeats.", "note": "This is one small glass. Its step scatters from glass to glass by 0.6 to 1.2 V, depending on the layer, so only the mean of many is a prediction. A state's shares are as the DFT code divides it among the atoms, and another division would give other shares.", "zero_of_the_shifts": "The blank only adds HfO₂ to HfO₂, which should shift nothing, yet its vacuum step lies 0.26 ± 0.05 V from that of the stack with no layer, for an unknown cause. So the zero of these shifts is unsure by about that much, and those from the blank were mostly more negative than the measured ones.", "threshold_shift_of_all_cells_V": {"mean": -1.394, "standard_error": 0.114, "cells": 125, "mean_from_the_stack_with_no_layer": -1.127}, "r2SCAN": {"vacuum_step_hafnia_less_silica_eV": 0.581, "slab_gap_eV": 2.656, "highest_filled_state_shares": {"Si": 0.0, "O": 0.93, "Hf": 0.04, "Rb": 0.03, "Ga": 0.0}, "lowest_empty_state_shares": {"Si": 0.21, "O": 0.69, "Hf": 0.0, "Rb": 0.1, "Ga": 0.0}, "threshold_shift_V": -2.421, "largest_force_left_eV_per_angstrom": 0.091, "dopants": {"Ga": {"effective_coordination_number": 3.77, "oxygen_bond_angstrom": 1.847, "share_of_its_oxygens_on_Si": 0.25, "share_of_its_oxygens_on_Hf": 0.75}, "Rb": {"effective_coordination_number": 5.18, "oxygen_bond_angstrom": 2.89, "share_of_its_oxygens_on_Si": 0.62, "share_of_its_oxygens_on_Hf": 0.38}}, "Si_O_Si_bridges": 47, "oxygens_on_one_Si": 3, "O_O_bonds": 0}, "structure_from_the_learned_potentials": {"cell_angstrom": [10.5, 10.5, 29.0], "elements": "Si O O O O Si Si O O O Si O Si O O Si Si O Si Si O O O O O O O Si O O Si O O O O O O O Si O Si Si O O Si O Si O O O O Si O O O O Si O O O Si O O Si O O Si O O Si Si Si O O O O Hf O O Hf Hf O O O O O Hf O O O O O Hf O O O Hf O O O O O O Hf O O Hf Hf Hf O O O O O Hf O O Hf Hf Hf O O Hf O O Hf O O O O Hf Hf O O Hf O Hf O Hf Hf O Hf Hf O O Rb Rb Ga Rb O O O O Rb Rb Rb O Ga", "tags": "11111010010010001101010101001101001111001001101010010010000111100101101111211121121112111212112221221111212212122111111222222121212211222212222211111111111111", "positions_angstrom": [[8.566, 0.614, 13.894], [8.297, 4.574, 12.756], [3.471, 9.787, 10.412], [8.706, 8.318, 10.32], [0.181, 9.634, 11.629], [1.683, 9.349, 5.78], [9.167, 6.972, 9.518], [3.358, 4.165, 8.376], [4.925, 0.256, 5.537], [9.29, 7.023, 13.223], [9.61, 0.079, 5.964], [5.833, 0.377, 8.004], [2.936, 1.937, 11.358], [0.012, 7.313, 8.656], [5.95, 8.423, 5.208], [5.747, 9.278, 8.274], [8.037, 1.717, 9.803], [2.123, 3.242, 11.834], [7.364, 8.308, 6.052], [5.817, 1.485, 11.705], [2.105, 6.207, 7.623], [0.357, 5.005, 12.467], [8.967, 1.576, 5.786], [8.316, 10.139, 12.564], [4.511, 8.769, 7.329], [5.812, 8.876, 9.812], [7.072, 8.589, 7.635], [4.584, 9.181, 5.735], [8.735, 0.324, 10.109], [5.467, 6.86, 15.106], [1.116, 0.447, 8.085], [4.39, 2.138, 12.066], [8.209, 4.13, 6.476], [3.106, 8.949, 5.057], [9.168, 2.068, 13.352], [2.873, 5.784, 12.157], [6.427, 1.717, 10.206], [5.606, 10.386, 11.969], [8.014, 2.541, 6.708], [8.266, 6.064, 8.377], [9.4, 5.77, 12.328], [0.682, 6.831, 7.252], [0.907, 7.991, 6.173], [1.978, 8.101, 11.297], [4.84, 9.289, 11.033], [1.533, 2.036, 8.07], [9.144, 9.665, 11.203], [8.243, 2.182, 8.28], [1.534, 5.065, 10.025], [2.145, 10.183, 7.092], [6.48, 2.259, 6.3], [1.748, 9.778, 10.957], [10.131, 0.107, 7.522], [10.202, 5.732, 6.596], [6.786, 2.411, 12.614], [7.892, 6.78, 5.883], [8.597, 5.654, 6.827], [3.987, 2.076, 7.11], [8.492, 9.428, 5.644], [9.203, 5.867, 10.694], [1.68, 4.76, 11.627], [3.68, 6.477, 9.788], [8.646, 2.87, 10.796], [5.31, 1.259, 6.741], [0.48, 10.253, 5.086], [3.377, 2.031, 9.794], [3.064, 2.584, 8.308], [1.21, 10.294, 9.513], [4.56, 7.89, 11.862], [2.675, 5.5, 8.943], [3.247, 7.11, 11.272], [8.302, 3.006, 12.386], [7.245, 0.754, 14.842], [0.313, 10.361, 20.287], [2.107, 9.087, 22.13], [3.961, 0.179, 20.046], [7.294, 9.017, 18.526], [3.645, 4.866, 15.86], [9.105, 9.087, 22.128], [2.26, 6.14, 19.806], [3.972, 3.7, 17.479], [3.857, 8.761, 23.942], [3.327, 8.289, 16.757], [1.713, 7.932, 19.028], [0.184, 2.344, 19.529], [2.102, 1.114, 21.928], [7.18, 3.947, 18.488], [0.344, 5.486, 20.239], [3.945, 5.087, 20.398], [5.606, 3.835, 22.128], [7.602, 2.396, 19.774], [9.107, 3.839, 22.131], [4.402, 6.576, 16.607], [9.16, 0.084, 18.037], [3.856, 1.068, 23.882], [0.355, 6.32, 23.893], [3.858, 10.2, 22.412], [8.74, 5.177, 18.168], [7.356, 6.319, 23.888], [2.107, 3.839, 22.126], [9.268, 8.071, 18.938], [7.363, 10.347, 20.241], [6.173, 0.34, 17.932], [5.788, 1.224, 19.746], [0.359, 3.509, 23.941], [0.138, 8.665, 16.556], [5.606, 7.614, 23.518], [0.355, 10.202, 22.412], [5.482, 6.486, 19.8], [7.355, 3.509, 23.943], [5.636, 5.332, 17.948], [0.355, 8.762, 23.941], [9.104, 1.115, 21.931], [5.306, 2.929, 18.907], [3.504, 8.97, 18.61], [7.642, 8.753, 16.586], [2.57, 2.644, 18.364], [9.167, 1.162, 19.807], [8.959, 6.292, 19.786], [9.105, 7.615, 23.519], [9.107, 6.366, 21.934], [3.857, 6.319, 23.89], [5.605, 2.363, 23.518], [5.604, 1.114, 21.932], [0.356, 1.069, 23.884], [1.933, 1.362, 19.686], [7.354, 8.76, 23.942], [7.702, 2.85, 16.921], [5.604, 6.362, 21.934], [2.015, 10.449, 18.268], [9.106, 2.364, 23.517], [2.105, 7.616, 23.522], [3.838, 7.637, 20.114], [7.242, 5.086, 20.304], [0.356, 4.954, 22.419], [5.607, 9.085, 22.126], [3.857, 4.952, 22.417], [7.357, 1.068, 23.889], [0.347, 9.191, 18.406], [7.356, 4.951, 22.416], [2.105, 6.366, 21.937], [2.106, 2.364, 23.514], [7.357, 10.202, 22.415], [3.856, 3.51, 23.942], [5.439, 8.072, 18.244], [5.087, 4.418, 13.816], [0.067, 3.025, 16.736], [9.146, 9.636, 16.21], [1.198, 7.943, 14.234], [9.762, 0.069, 14.812], [4.904, 2.416, 16.189], [2.124, 0.654, 11.87], [2.928, 5.532, 18.09], [8.072, 6.25, 15.568], [6.245, 4.882, 9.865], [5.137, 9.471, 14.788], [7.187, 7.54, 19.961], [6.498, 1.576, 16.402]]}, "structure_after_r2SCAN": {"cell_angstrom": [10.5, 10.5, 29.0], "elements": "Si O O O O Si Si O O O Si O Si O O Si Si O Si Si O O O O O O O Si O O Si O O O O O O O Si O Si Si O O Si O Si O O O O Si O O O O Si O O O Si O O Si O O Si O O Si Si Si O O O O Hf O O Hf Hf O O O O O Hf O O O O O Hf O O O Hf O O O O O O Hf O O Hf Hf Hf O O O O O Hf O O Hf Hf Hf O O Hf O O Hf O O O O Hf Hf O O Hf O Hf O Hf Hf O Hf Hf O O Rb Rb Ga Rb O O O O Rb Rb Rb O Ga", "tags": "11111010010010001101010101001101001111001001101010010010000111100101101111211121121112111212112221221111212212122111111222222121212211222212222211111111111111", "positions_angstrom": [[8.751, 0.296, 13.965], [8.454, 4.345, 12.777], [3.536, 9.784, 10.454], [8.71, 8.201, 10.348], [0.233, 9.562, 11.563], [1.683, 9.349, 5.78], [9.196, 6.888, 9.538], [3.358, 4.165, 8.376], [4.925, 0.256, 5.537], [9.265, 6.887, 13.188], [9.61, 0.079, 5.964], [5.833, 0.377, 8.004], [3.012, 1.886, 11.345], [0.012, 7.313, 8.656], [5.95, 8.423, 5.208], [5.747, 9.278, 8.274], [8.095, 1.616, 9.798], [2.261, 3.231, 11.82], [7.364, 8.308, 6.052], [5.915, 1.362, 11.747], [2.105, 6.207, 7.623], [0.443, 4.945, 12.478], [8.967, 1.576, 5.786], [8.404, 9.967, 12.55], [4.511, 8.769, 7.329], [5.83, 8.849, 9.8], [7.072, 8.589, 7.635], [4.584, 9.181, 5.735], [8.751, 0.184, 10.036], [6.011, 6.248, 15.267], [1.116, 0.447, 8.085], [4.477, 2.022, 12.033], [8.209, 4.13, 6.476], [3.106, 8.949, 5.057], [9.288, 1.794, 13.422], [2.934, 5.765, 12.144], [6.501, 1.624, 10.24], [5.702, 10.271, 12.014], [8.014, 2.541, 6.708], [8.266, 6.064, 8.377], [9.444, 5.62, 12.326], [0.682, 6.831, 7.252], [0.907, 7.991, 6.173], [2.038, 8.068, 11.223], [4.897, 9.241, 11.059], [1.533, 2.036, 8.07], [9.186, 9.561, 11.173], [8.243, 2.182, 8.28], [1.551, 5.064, 10.036], [2.145, 10.183, 7.092], [6.48, 2.259, 6.3], [1.801, 9.755, 10.931], [10.131, 0.107, 7.522], [10.202, 5.732, 6.596], [6.898, 2.234, 12.677], [7.892, 6.78, 5.883], [8.597, 5.654, 6.827], [3.987, 2.076, 7.11], [8.492, 9.428, 5.644], [9.247, 5.737, 10.675], [1.755, 4.725, 11.628], [3.721, 6.452, 9.761], [8.774, 2.657, 10.858], [5.31, 1.259, 6.741], [0.48, 10.253, 5.086], [3.411, 2.0, 9.77], [3.064, 2.584, 8.308], [1.275, 10.268, 9.485], [4.608, 7.826, 11.856], [2.675, 5.5, 8.943], [3.296, 7.075, 11.242], [8.442, 2.758, 12.465], [7.444, 0.357, 14.899], [0.844, 9.65, 20.404], [2.658, 8.381, 22.28], [4.501, -0.502, 20.215], [7.844, 8.372, 18.651], [4.262, 4.217, 16.056], [9.656, 8.381, 22.278], [2.795, 5.526, 19.951], [4.51, 3.057, 17.731], [4.408, 8.055, 24.093], [3.899, 7.648, 16.897], [2.237, 7.292, 19.1], [0.739, 1.671, 19.744], [2.654, 0.408, 22.078], [7.713, 3.286, 18.665], [0.882, 4.842, 20.353], [4.492, 4.443, 20.522], [6.157, 3.129, 22.278], [8.157, 1.729, 19.922], [9.658, 3.133, 22.282], [4.972, 5.933, 16.787], [9.659, -0.527, 18.189], [4.407, 0.362, 24.033], [0.906, 5.614, 24.043], [4.409, 9.494, 22.562], [9.242, 4.565, 18.311], [7.907, 5.613, 24.038], [2.658, 3.132, 22.277], [9.817, 7.386, 18.947], [7.904, 9.667, 20.377], [6.657, -0.319, 18.102], [6.333, 0.557, 19.919], [0.91, 2.803, 24.092], [0.642, 8.314, 16.562], [6.157, 6.908, 23.668], [0.906, 9.496, 22.563], [6.041, 5.844, 19.986], [7.906, 2.803, 24.094], [6.149, 4.676, 18.146], [0.906, 8.056, 24.092], [9.655, 0.409, 22.082], [5.873, 2.274, 19.093], [4.051, 8.334, 18.738], [8.152, 8.251, 16.673], [3.144, 2.009, 18.68], [9.72, 0.499, 19.978], [9.497, 5.663, 19.935], [9.656, 6.909, 23.669], [9.658, 5.66, 22.084], [4.408, 5.612, 24.04], [6.156, 1.657, 23.668], [6.155, 0.408, 22.082], [0.907, 0.362, 24.035], [2.482, 0.654, 19.879], [7.905, 8.054, 24.093], [8.107, 2.218, 17.054], [6.155, 5.656, 22.085], [2.571, 9.804, 18.4], [9.657, 1.657, 23.668], [2.656, 6.91, 23.672], [4.37, 6.99, 20.241], [7.8, 4.433, 20.461], [0.907, 4.248, 22.569], [6.158, 8.379, 22.276], [4.408, 4.246, 22.567], [7.908, 0.361, 24.039], [0.882, 8.571, 18.479], [7.908, 4.244, 22.567], [2.656, 5.66, 22.088], [2.657, 1.657, 23.664], [7.908, 9.495, 22.565], [4.407, 2.803, 24.092], [6.004, 7.391, 18.397], [5.182, 4.242, 13.742], [0.917, 3.147, 17.358], [9.599, 9.254, 16.327], [1.218, 7.994, 14.024], [9.967, -0.354, 14.787], [5.203, 1.672, 16.449], [2.132, 0.64, 11.845], [3.331, 4.843, 18.222], [8.62, 5.72, 15.717], [6.373, 4.847, 10.123], [5.633, 8.821, 14.856], [7.764, 6.905, 20.119], [6.853, 0.98, 16.589]]}, "run_times": ["melt and quench of 2 cells with the learned potential PET-MAD, 64 runs (158 atoms): 2,617 to 5,335 s each on 4 vCPUs (AMD EPYC, Intel Xeon).", "r²SCAN relaxation, 125 runs (158 atoms): 124 to 1,173 s each on 16 vCPUs (AMD EPYC, Intel Xeon).", "HSE06 single point, 4 runs (158 atoms): 615 to 832 s each on 16 vCPUs (Intel Xeon)."]}